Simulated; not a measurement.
{"formula": "Sr2AlTaO6", "space_group": "Fm-3m", "property": "band gap under pressure", "method": {"name": "r²SCAN, from cells of slightly less and more volume with the shape and atoms relaxed, at 0 K", "program": "dft", "known_error": "In our tests of r²SCAN on nine mostly stiff crystals without moments, the gap's dE/d ln V was on average 1.0 eV from the measured one and its dE/dP 7 meV per GPa, though a soft crystal's error per GPa can be many times that."}, "notes": ["The slopes leave out spin–orbit coupling, which can change them.", "The remaining notes are on the crystal's structure and ground state.", "In a wide-gap oxide of Ti, V, Nb, Ta, Mo or W, the gap in r²SCAN is typically 0 to 15% below the measured edge of absorption, by our tests.", "With spin–orbit coupling a gap in r²SCAN is usually too narrow, so it needn't be nearer the real one than the gap without."], "values": {"gap_slope_with_pressure_meV_per_GPa": 8.5, "gap_slope_with_log_volume_eV": -1.6, "least_direct_gap_slope_with_log_volume_eV": -1.6, "hydrostatic_bulk_modulus_GPa": 188}, "structure": {"cell": {"a": 7.787}, "sites": [["Sr", "8c", 0.25, 0.25, 0.25], ["Al", "4a", 0, 0, 0], ["Ta", "4b", 0.5, 0.5, 0.5], ["O", "24e", 0.2457, 0, 0]], "relaxed_in": "r²SCAN", "starting_structure": "a calculated one from the Materials Cloud three-dimensional crystals database, as copied in the data set Massive Atomic Diversity"}, "ground_state": {"method": "r²SCAN", "program": "dft", "energy_above_hull_meV_per_atom": 0, "band_gap_eV": 4.18, "band_gap_with_spin_orbit_eV": 4.07, "magnetic_order": "none"}, "notes_on_the_results": {"notes": ["With 2% less and more volume (steps of 0.02 in ln V), and the shape and atoms relaxed, the pressure changes by +3.93 and −3.60 GPa, which is a bulk modulus of 188 GPa.", "The r²SCAN gap changes by +32 meV when squeezed and by −32 meV when stretched, so dE/d ln V is −1.60 eV and dE/dP is 8.5 meV per GPa.", "The gap stays direct, so the least direct gap has nearly the same slope."]}, "run_times": {"this_property": ["r²SCAN relaxation in a fixed cell, 3 runs (10 atoms, 7×7×7 k-mesh): from 8 s (1 step) to 15 s (3 steps) on 4 vCPUs (Intel Xeon), summing to 36 s.", "r²SCAN single point with band energies, 3 runs (10 atoms, bands at 20 k-points): from 3 s (5×5×5 k-mesh) to 4 s (4×4×4 k-mesh) on 4 vCPUs (Intel Xeon), summing to 11 s.", "Together these used 3.1 vCPU-minutes."]}}